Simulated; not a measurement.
{"reaction": "[Ni(C₆H₅N₃)(H₂O)₅]²⁺ + C₆H₅N₃ ⇌ [Ni(C₆H₅N₃)₂(H₂O)₄]²⁺ + H₂O", "what": "Binding of C₆H₅N₃, to give Ni(II) with 2 × benzotriazole, at a net charge of +2", "ligand": {"name": "benzotriazole", "as_a_neutral_molecule": "C₆H₅N₃", "SMILES_without_its_movable_protons,_and_with_its_donors_numbered": "c12ccccc1[n-:1][n:2][n:3]2"}, "about": "An equilibrium in water at 25 °C and infinite dilution, of the sort that decides what wet etches, cleans and polishes dissolve and keep in solution. A complex here has one central atom, and is given in its lowest form found, with whatever number of bound waters that has. Ions and ligands are crossed to fill series, so many of these species would really precipitate, polymerise or react further, or form too slowly to be seen, and none of that is considered.", "series": ["Binding of C₆H₅N₃, to give M(II) with 2 × benzotriazole, at a net charge of +2", "Binding of L, with a charge of 0, to give Ni(II) with 2 × L, at a net charge of +2", "Binding of C₆H₅N₃, to give Ni(II) with n × benzotriazole, at a net charge of +2"], "method": {"solvent": "There are two models of the water, both inside a continuum. The fuller one gives each solute 12 explicit outer waters, beyond any that are bound to its centre. The other has no outer waters. The continuum has no hydrogen bonds, and hydrates small or highly charged ions too weakly, so without outer waters a reaction that neutralises charge is often too favourable by many powers of ten.", "structures": "The learned potential OrbMol-v2, with a cheap continuum and corrections from DFT, searched the number of bound waters, the donors, the protons' places, the shape and the conformation. The lowest forms were then relaxed in B3LYP-D4 by PySCF, in C-PCM water with SMD's radii, with def2-SVP on H to F, def2-TZVP on heavier atoms (less the main groups' f functions), and diffuse functions on N, chalcogens and halogens. They were ranked by their free energy in ωB97M-V, the main method, less 8 kJ/mol for each bound water, which is our estimate of its gain from outer waters. The lowest was given outer waters, as were any close second and any likely form with one or two more bound waters, which may last only among outer ones. The lowest of those was then taken, by that method and the potential's vibrations, or by DFT's own where those were in doubt. It's used in every method. The model with no outer waters uses the form from which that cluster was begun, which needn't be its own lowest. Except under its clusters, a species is described below as it is with no outer waters.", "outer_waters": "The learned potential searched about 250 arrangements of the outer waters on that form, and B3LYP-D4 relaxed the whole of the likeliest cluster in which the solute keeps its protons and ligands. Its vibrations are from one-sided differences of DFT's forces, less the potential's estimate of their anharmonic error. A solute X has the chemical potential of X(H₂O)₁₂, less that of (H₂O)₁₂ at a twelfth of the liquid's concentration. One minimum so stands for the liquid's many arrangements. Bound waters may come off as it relaxes, which leaves more than 12 outer ones, and those further ones are subtracted at water's own chemical potential. The solute's conformation isn't searched again among the waters, so it may keep an inner hydrogen bond that they would really open. A free ligand, or an ion with only water's ligands, usually has the mean of two or three independent searches. Any CCSD(T) value with outer waters is ωB97M-V's, plus what CCSD(T) changes in the reaction without them, in which each proton is for this counted as H₃O⁺ less H₂O. There is none if a species has another form among the waters.", "free_energies": "All methods share the terms for nuclear motion: a rigid rotor with B3LYP-D4's unscaled harmonic vibrations, from differences of its forces, with Grimme's free-rotor entropy for modes under about 100 cm⁻¹. Small imaginary wavenumbers, which waters' nearly free turns often give, count as real. The terms include the spin's multiplicity and the symmetry number, which for a complex and its clusters is that of its donors on the nearest ideal polyhedron, halved if it's chiral and its ligand isn't. A linear complex has the whole molecule's, if that is larger. Other forms, conformers and orbital degeneracy aren't counted. Solutes are at 1 mol/L, and water is the pure liquid.", "energies": "Final energies are single points by PySCF, in the def2-TZVPD basis with density fitting, in SMD's continuum of water at 25 °C, with SMD18's radii for Br and I and at least 2 Å for each metal. Elements past Kr have def2's scalar-relativistic core potentials, and there is no other relativity, no spin–orbit coupling and no counterpoise correction. The second continuum is C-PCM, with 1.2 times the van der Waals radii (1.32 Å for H, and at least 2.4 Å for metals) and no surface tensions. The values in a vacuum are on the same structures. There most ions with two or more negative charges don't bind their last electrons, which only the basis holds in. Open shells are unrestricted. Several fillings of the centre's open shell were tried where its levels lie close. ", "water": "With outer waters, a water molecule's chemical potential is the step from (H₂O)₁₂ to (H₂O)₁₃, by the means of about 16 searches of each. Without them, it's that of one molecule in the continuum, at 55.34 mol/L.", "properties": "Charges, spins and Wiberg's bond orders are of ωB97M-V's orbitals in SMD, in intrinsic atomic orbitals that are built on the free atoms' Hartree–Fock orbitals. The frontier levels are that calculation's too, where the lowest empty one is often a diffuse state, and the dipole is about the centre of mass.", "tests": "Of 464 species that were searched again with twice the starts, 13 came out over 14 kJ/mol lower with outer waters, which is 2.5 powers of ten in a constant, and 13 as much higher. The largest fall was 25 kJ/mol. Of 925 searches of outer waters on ions that had several, 1 ended over 25 kJ/mol above their middle one, or the lower of two. Such a stray is left out, but wouldn't be noticed in a complex with a ligand, which nearly always has only one. In 189 reactions with no outer waters, ωB97M-V/def2-QZVPPD was 2.9 kJ/mol from the main method on average (4.2% of their free energies' mean size). In 189 reactions with no outer waters, ωB97M-V by Psi4 was 0.9 kJ/mol from the main method on average (1.3% of their free energies' mean size).", "runs": "The runs below include those on rival forms, whose warnings needn't apply to the forms that are used."}, "results": [{"model": "with 12 outer waters", "equation": "[Ni(C₆H₅N₃)(H₂O)₅]²⁺ + C₆H₅N₃ ⇌ [Ni(C₆H₅N₃)₂(H₂O)₄]²⁺ + H₂O", "known_error": "Against 553 binding constants that were measured, or follow from measured constants, ωB97M-V's values with 12 outer waters were 2.5 powers of ten off on average (50% of their mean size), with a mean error of +1.8. The other methods' average misses were: PBE0-D3(BJ) 3.3, r²SCAN-D4 2.9, CCSD(T) 2.5 (on 131). Between like-charged cases that differ only in the ion or the ligand, the 2741 changes were off by 67% of their measured mean size, and 92% of the 1754 of a power of ten or more had the right sign. Within one oxidation state, the 2708 changes were off by 67% of their measured mean size, and 92% of the 1736 of a power of ten or more had the right sign. The check of ωB97M-V, whose marks were 2 powers of ten, 50% and 85%, was missed. For the 270 with a ligand that we class, like this one, as binding by one donor, the mean error was +0.3, with a standard deviation of 1.9. For the 78 with this case's charges, the mean error was +2.4, with a standard deviation of 1.8. For the 43 with this ion, the mean error was +3.4, with a standard deviation of 2.5. Too few have this ligand to give an error for those.", "scatter": "Independent searches of one solute's outer waters scatter by about 6 kJ/mol, which here is a standard deviation of about 1.5 in the value.", "log₁₀ K of binding": {"ωB97M-V": 1.5, "PBE0-D3(BJ)": 2.2, "r²SCAN-D4": 1.7}, "agreement": "The 3 methods agree in sign, and span 0.7, or 47% of ωB97M-V's value. They share the structures and the model of the water, whose errors aren't in that spread."}, {"model": "with no outer waters", "equation": "[Ni(C₆H₅N₃)(H₂O)₅]²⁺ + C₆H₅N₃ ⇌ [Ni(C₆H₅N₃)₂(H₂O)₄]²⁺ + H₂O", "known_error": "Against 553 binding constants that were measured, or follow from measured constants, ωB97M-V's values with no outer waters were 9.3 powers of ten off on average (185% of their mean size), with a mean error of +9.3. The other methods' average misses were: PBE0-D3(BJ) 10.0, r²SCAN-D4 10.1, LC-ωPBE-D3(BJ) 10.4, CCSD(T) 9.1 (on 188). Between like-charged cases that differ only in the ion or the ligand, the 2741 changes were off by 121% of their measured mean size, and 93% of the 1754 of a power of ten or more had the right sign. Within one oxidation state, the 2708 changes were off by 120% of their measured mean size, and 93% of the 1736 of a power of ten or more had the right sign. The check of ωB97M-V, whose marks were 2 powers of ten, 50% and 85%, was missed. For the 270 with a ligand that we class, like this one, as binding by one donor, the mean error was +6.9, with a standard deviation of 5.1. For the 78 with this case's charges, the mean error was +4.3, with a standard deviation of 3.5. For the 43 with this ion, the mean error was +9.3, with a standard deviation of 5.4. Too few have this ligand to give an error for those.", "log₁₀ K of binding": {"ωB97M-V": 2.2, "PBE0-D3(BJ)": 1.9, "r²SCAN-D4": 2.3, "LC-ωPBE-D3(BJ)": 3.1}, "agreement": "The 4 methods agree in sign, and span 1.2, or 55% of ωB97M-V's value. They share the structures and the model of the water, whose errors aren't in that spread.", "in_another_continuum": {"ωB97M-V in C-PCM": 3.7}}], "free_energy's_parts_kJ_per_mol": {"ωB97M-V energy in a vacuum": -140.5, "ωB97M-V SMD solvation": 103.9, "B3LYP-D4 nuclear motion, with spin and symmetry": 24.2, "total with no outer waters": -12.4, "ωB97M-V change to the model with outer waters": 4.0, "total with 12 outer waters": -8.4}, "species": [{"species": "[Ni(C₆H₅N₃)(H₂O)₅]²⁺", "spin": "triplet", "spins_tried": ["triplet"], "ωB97M-V_⟨S²⟩": 2.003, "coordination_number": 6, "shape": "octahedral", "opposite_each_other": ["H₂O and H₂O", "H₂O and H₂O", "H₂O and ring N (like atom 1) of C₆H₅N₃"], "bonds_to_the_centre": [{"donor": "ring N (like atom 1) of C₆H₅N₃", "B3LYP-D4_lengths_Å": [2.052], "ωB97M-V_bond_orders": [0.23]}, {"donor": "H₂O", "B3LYP-D4_lengths_Å": [2.096, 2.097, 2.099, 2.1, 2.103], "ωB97M-V_bond_orders": [0.16, 0.16, 0.16, 0.16, 0.16]}], "ωB97M-V_charges_e": {"Ni": 1.39, "C₆H₅N₃": 0.14, "H₂O, on average": 0.09}, "ωB97M-V_spin_on_the_centre": 1.77, "the_ligands'_movable_protons_are_on": {"ring N (like atom 1)": 1}, "most_positive_proton": {"on": "O", "ωB97M-V_charge_e": 0.435, "B3LYP-D4_bond_length_Å": 0.971}, "ωB97M-V_levels_eV": {"highest filled": -9.302, "lowest empty": 0.203}, "ωB97M-V_dipole_D": 10.68, "ωB97M-V_SMD_solvation_energy_kJ_per_mol": -815.1, "B3LYP-D4_zero_point_energy_kJ_per_mol": 610.9, "symmetry_number": 4, "searched": {"relaxations by the learned potential": 660, "constitutions ranked by DFT": 35, "forms that DFT began to relax": 10}, "other_forms": [{"form": "[Ni(C₆H₅N₃)(H₂O)₅]²⁺", "spin": "triplet", "shape": "octahedral", "donors": {"ring N (like atom 2) of C₆H₅N₃": 1, "H₂O": 5}, "the_ligands'_movable_protons_are_on": {"ring N (like atom 1)": 1}, "free_energy_above_it_with_no_outer_waters_kJ_per_mol": {"ωB97M-V": 12.9, "PBE0-D3(BJ)": 11.5, "r²SCAN-D4": 9.7, "LC-ωPBE-D3(BJ)": 13.9}}], "forms_compared_with_outer_waters": {"about": "Each is from its own search, and as DFT left it. Their free energies are by ωB97M-V and the learned potential's vibrations, and are unsure by about 10 kJ/mol. ", "forms": [{"form": "[Ni(C₆H₅N₃)(H₂O)₅]²⁺", "spin": "triplet", "shape": "octahedral", "donors": {"ring N (like atom 1) of C₆H₅N₃": 1, "H₂O": 5}, "the_ligands'_movable_protons_are_on": {"ring N (like atom 1)": 1}, "free_energy_kJ_per_mol": 0}, {"form": "[Ni(C₆H₅N₃)(H₂O)₅]²⁺", "spin": "triplet", "shape": "octahedral", "donors": {"ring N (like atom 2) of C₆H₅N₃": 1, "H₂O": 5}, "the_ligands'_movable_protons_are_on": {"ring N (like atom 1)": 1}, "free_energy_kJ_per_mol": 14}]}, "its_clusters_with_outer_waters": [{"hydrogen_bonds_given_to_the_outer_waters": 10, "hydrogen_bonds_taken_from_them": 4, "ωB97M-V_charge_on_them_e": 0.48, "B3LYP-D4_bonds_to_the_centre_Å": {"ring N (like atom 1) of C₆H₅N₃": [2.074], "H₂O": [2.091, 2.092, 2.111, 2.127, 2.136]}, "ωB97M-V_chemical_potential_less_that_with_no_outer_waters_kJ_per_mol": -15.9}]}, {"species": "C₆H₅N₃", "spin": "singlet", "the_ligands'_movable_protons_are_on": {"ring N (like atom 1)": 1}, "most_positive_proton": {"on": "N", "ωB97M-V_charge_e": 0.377, "B3LYP-D4_bond_length_Å": 1.019}, "ωB97M-V_most_negative_donor's_charge_e": -0.27, "ωB97M-V_levels_eV": {"highest filled": -8.981, "lowest empty": 0.652}, "ωB97M-V_dipole_D": 5.94, "ωB97M-V_SMD_solvation_energy_kJ_per_mol": -43.2, "B3LYP-D4_zero_point_energy_kJ_per_mol": 279.1, "symmetry_number": 1, "searched": {"relaxations by the learned potential": 176, "constitutions ranked by DFT": 2, "forms that DFT began to relax": 2}, "its_clusters_with_outer_waters": [{"hydrogen_bonds_given_to_the_outer_waters": 1, "hydrogen_bonds_taken_from_them": 2, "ωB97M-V_charge_on_them_e": -0.08, "ωB97M-V_chemical_potential_less_that_with_no_outer_waters_kJ_per_mol": 19.0}, {"hydrogen_bonds_given_to_the_outer_waters": 1, "hydrogen_bonds_taken_from_them": 2, "ωB97M-V_charge_on_them_e": -0.08, "ωB97M-V_chemical_potential_less_that_with_no_outer_waters_kJ_per_mol": 19.6}, {"hydrogen_bonds_given_to_the_outer_waters": 1, "hydrogen_bonds_taken_from_them": 2, "ωB97M-V_charge_on_them_e": -0.07, "ωB97M-V_chemical_potential_less_that_with_no_outer_waters_kJ_per_mol": 11.4}]}, {"species": "[Ni(C₆H₅N₃)₂(H₂O)₄]²⁺", "spin": "triplet", "spins_tried": ["triplet", "singlet"], "ωB97M-V_⟨S²⟩": 2.004, "coordination_number": 6, "shape": "octahedral", "opposite_each_other": ["H₂O and H₂O", "H₂O and ring N (like atom 1) of C₆H₅N₃", "H₂O and ring N (like atom 1) of C₆H₅N₃"], "bonds_to_the_centre": [{"donor": "ring N (like atom 1) of C₆H₅N₃", "B3LYP-D4_lengths_Å": [2.06, 2.06], "ωB97M-V_bond_orders": [0.22, 0.22]}, {"donor": "H₂O", "B3LYP-D4_lengths_Å": [2.113, 2.113, 2.114, 2.115], "ωB97M-V_bond_orders": [0.15, 0.15, 0.15, 0.15]}], "ωB97M-V_charges_e": {"Ni": 1.37, "C₆H₅N₃, on average": 0.14, "H₂O, on average": 0.09}, "ωB97M-V_spin_on_the_centre": 1.75, "the_ligands'_movable_protons_are_on": {"ring N (like atom 1)": 2}, "most_positive_proton": {"on": "O", "ωB97M-V_charge_e": 0.434, "B3LYP-D4_bond_length_Å": 0.971}, "ωB97M-V_levels_eV": {"highest filled": -9.28, "lowest empty": 0.15}, "ωB97M-V_dipole_D": 10.46, "ωB97M-V_SMD_solvation_energy_kJ_per_mol": -723.6, "B3LYP-D4_zero_point_energy_kJ_per_mol": 831.1, "symmetry_number": 2, "searched": {"relaxations by the learned potential": 560, "constitutions ranked by DFT": 52, "forms that DFT began to relax": 18}, "B3LYP-D4_harmonic_wavenumbers_cm⁻¹": "17 28 40 48 55 68 88 96 102 114 126 129 133 145 149 152 160 174 181 209 211 226 230 278 301 306 308 329 341 442 443 449 450 455 458 485 492 550 551 580 582 582 592 606 620 641 642 648 649 709 710 773 776 797 798 801 802 884 887 916 916 989 992 1016 1017 1032 1034 1052 1055 1133 1134 1147 1148 1179 1181 1266 1267 1305 1306 1324 1324 1357 1362 1426 1427 1434 1434 1486 1488 1543 1543 1577 1578 1591 1599 1646 1646 1680 1681 3195 3196 3206 3206 3223 3223 3240 3240 3573 3574 3736 3740 3747 3748 3816 3819 3819 3820", "B3LYP-D4_atoms_Å": "Ni 0.000 0.000 0.000; C -3.073 1.706 -2.414; C -3.931 2.755 -2.783; C -3.699 3.972 -2.162; C -2.652 4.148 -1.215; C -1.804 3.113 -0.857; C -2.033 1.869 -1.476; N -1.423 0.644 -1.344; N -2.005 -0.221 -2.122; N -2.986 0.391 -2.768; H -4.731 2.613 -3.511; H -4.336 4.825 -2.405; H -2.516 5.132 -0.760; H -1.001 3.254 -0.136; C -2.347 2.116 2.858; C -3.575 2.530 3.400; C -4.704 1.926 2.868; C -4.622 0.945 1.842; C -3.409 0.535 1.313; C -2.254 1.144 1.841; N -0.918 1.011 1.542; N -0.220 1.812 2.292; N -1.049 2.475 3.083; H -3.631 3.283 4.187; H -5.689 2.209 3.246; H -5.546 0.503 1.463; H -3.349 -0.220 0.531; O 1.228 1.679 -0.373; O -1.127 -1.748 0.373; O 1.449 -0.806 1.312; O 1.063 -0.975 -1.546; H -3.557 -0.134 -3.431; H -0.677 3.154 3.748; H 1.405 2.194 0.433; H 2.102 1.424 -0.711; H -1.634 -2.046 -0.402; H -0.567 -2.502 0.620; H 1.570 -0.299 2.132; H 2.336 -0.863 0.919; H 0.536 -1.113 -2.351; H 1.388 -1.858 -1.305", "its_clusters_with_outer_waters": [{"hydrogen_bonds_given_to_the_outer_waters": 9, "hydrogen_bonds_taken_from_them": 4, "ωB97M-V_charge_on_them_e": 0.41, "B3LYP-D4_bonds_to_the_centre_Å": {"ring N (like atom 1) of C₆H₅N₃": [2.079, 2.081], "H₂O": [2.116, 2.12, 2.125, 2.147]}, "ωB97M-V_chemical_potential_less_that_with_no_outer_waters_kJ_per_mol": -4.3}], "the_first_cluster's_B3LYP-D4_atoms_Å": "Ni 0.000 0.000 0.000; C -2.677 1.892 -2.758; C -3.312 3.031 -3.285; C -2.982 4.238 -2.691; C -2.053 4.320 -1.615; C -1.427 3.199 -1.099; C -1.755 1.963 -1.691; N -1.349 0.677 -1.433; N -1.947 -0.131 -2.264; N -2.741 0.564 -3.059; H -4.021 2.961 -4.110; H -3.444 5.158 -3.056; H -1.831 5.301 -1.189; H -0.713 3.267 -0.279; C -2.077 2.230 3.008; C -3.249 2.630 3.673; C -4.441 2.225 3.095; C -4.476 1.450 1.903; C -3.321 1.051 1.252; C -2.100 1.456 1.827; N -0.790 1.254 1.458; N -0.014 1.842 2.317; N -0.750 2.429 3.244; H -3.214 3.226 4.586; H -5.386 2.508 3.565; H -5.447 1.161 1.494; H -3.353 0.453 0.343; O 1.385 1.426 -0.726; O -1.345 -1.479 0.719; O 1.434 -0.761 1.363; O 0.783 -1.345 -1.480; H -3.303 0.070 -3.804; H -0.247 2.848 4.043; H 1.845 1.952 -0.030; H 2.102 0.991 -1.237; H -1.787 -1.986 0.001; H -0.856 -2.162 1.226; H 1.563 -0.313 2.237; H 2.360 -0.850 0.999; H 0.271 -1.237 -2.297; H 0.687 -2.311 -1.253; O -4.208 -0.681 -4.974; H -4.815 -1.366 -4.587; H -3.669 -1.152 -5.628; O 2.485 2.742 1.413; H 2.488 3.712 1.408; H 1.673 2.475 1.906; O 0.327 -3.911 -0.864; H 0.920 -4.604 -1.190; H 0.429 -3.890 0.118; O 0.486 -3.271 1.777; H 0.625 -3.685 2.641; H 1.003 -2.428 1.771; O 4.469 1.113 2.314; H 3.877 1.834 1.986; H 5.294 1.540 2.588; O -5.884 -2.459 -3.805; H -6.421 -2.959 -4.438; H -5.368 -3.143 -3.305; O -2.223 -2.891 -1.499; H -1.362 -3.360 -1.476; H -2.067 -2.053 -1.987; O 1.364 2.702 5.033; H 2.033 3.389 4.879; H 1.280 2.653 5.998; O 2.263 0.206 3.817; H 3.132 0.476 3.451; H 1.909 1.026 4.219; O 3.979 -0.958 0.549; H 3.936 -0.641 -0.378; H 4.313 -0.204 1.085; O 3.223 -0.207 -2.006; H 3.569 -0.187 -2.911; H 2.444 -0.807 -2.014; O -4.381 -4.279 -2.433; H -3.590 -3.802 -2.078; H -4.840 -4.623 -1.652"}], "run_times": ["a search by a learned potential (OrbMol-v2, with a cheap continuum), with single points by B3LYP-D4 in C-PCM water in PySCF (30 atoms): 428 s on 16 vCPUs (Intel Xeon).", "relaxation of the likeliest forms by B3LYP-D4 in C-PCM water, in PySCF, 3 runs (30 to 41 atoms): 319 to 6,013 s each on 16 vCPUs (Intel Xeon).", "a search by a learned potential (OrbMol-v2, with a cheap continuum), with single points and forces by B3LYP-D4 in C-PCM water in PySCF, 4 runs (30 to 41 atoms): 853 to 4,368 s each on 16 vCPUs (AMD EPYC, Intel Xeon).", "a search by a learned potential (OrbMol-v2, with a cheap continuum), with single points by B3LYP-D4 in C-PCM water in PySCF, 2 runs (3 to 14 atoms): 18 to 173 s each on 8 vCPUs (AMD EPYC).", "relaxation of the likeliest forms by B3LYP-D4 in C-PCM water, in PySCF, 2 runs (3 to 14 atoms): 17 to 103 s each on 4 vCPUs (AMD EPYC).", "vibrations by B3LYP-D4 in C-PCM water, in PySCF, 2 runs (3 to 14 atoms): 5 to 401 s each on 4 vCPUs (AMD EPYC).", "def2-TZVPD single points in PySCF, in four functionals in SMD water, and in ωB97M-V also in C-PCM and a vacuum, 2 runs (3 to 14 atoms): 11 to 307 s each on 4 vCPUs (AMD EPYC).", "def2-TZVPD single points in PySCF, in four functionals in SMD water, and in ωB97M-V also in C-PCM and a vacuum, 5 runs (30 atoms): 1,047 to 2,463 s each on 8 vCPUs (AMD EPYC, Intel Xeon).", "vibrations by B3LYP-D4 in C-PCM water, in PySCF, 5 runs (30 to 41 atoms): 861 to 2,421 s each on 32 vCPUs (AMD EPYC, Intel Xeon).", "a search of outer waters by a learned potential (OrbMol-v2, with a cheap continuum), 6 runs (50 to 77 atoms): 1,027 to 2,995 s each on 32 vCPUs (AMD EPYC).", "relaxation with outer waters by B3LYP-D4 in C-PCM water, in PySCF, 3 runs (66 to 77 atoms): 1,593 to 2,663 s each on 32 vCPUs (AMD EPYC).", "def2-TZVPD single points in PySCF, in three functionals in SMD water, 2 runs (66 atoms): 1,811 to 2,304 s each on 32 vCPUs (AMD EPYC).", "vibrations with outer waters by B3LYP-D4 in C-PCM water, in PySCF, 23 runs (50 to 77 atoms): 1,050 to 5,678 s each on 32 vCPUs (AMD EPYC, Intel Xeon).", "relaxation with outer waters by B3LYP-D4 in C-PCM water, in PySCF, 3 runs (50 atoms): 621 to 928 s each on 16 vCPUs (AMD EPYC).", "def2-TZVPD single points in PySCF, in three functionals in SMD water, 3 runs (50 atoms): 852 to 1,136 s each on 16 vCPUs (AMD EPYC, Intel Xeon).", "relaxation of the likeliest forms by B3LYP-D4 in C-PCM water, in PySCF (41 atoms): 3,861 s on 32 vCPUs (AMD EPYC).", "def2-TZVPD single points in PySCF, in four functionals in SMD water, and in ωB97M-V also in C-PCM and a vacuum, 7 runs (35 to 41 atoms): 1,172 to 2,523 s each on 16 vCPUs (AMD EPYC, Intel Xeon).", "def2-TZVPD single points in PySCF, in three functionals in SMD water (77 atoms): 2,775 s on 60 vCPUs (Intel Xeon)."]}